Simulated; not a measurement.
{"formula": "Ir2VGa", "space_group": "I4/mmm", "property": "magnetic ordering temperature, exchange couplings and magnons", "method": {"name": "r²SCAN linear response, with a classical Monte Carlo", "program": "The DFT code and UppASD 6.0.2"}, "notes": ["The spins are turned slightly, with all the electrons free to relax, and the energy is mapped on E = −Σ J e·e over pairs of unit vectors, so a positive J favours parallel spins.", "The model leaves out anisotropy, which can hold a collinear order against a small gain.", "The Curie–Weiss temperature is much rougher than an ordering temperature, and can have the wrong sign where couplings compete.", "A coupling's neighbours are the number of such pairs that an atom of its first site has, on average.", "The values leave out spin–orbit coupling.", "The remaining notes are on the crystal's structure and ground state.", "r²SCAN can give a metal moments that are too large, or that the real one lacks, and can choose the wrong order."], "caution": "Some of these results are doubtful; see the notes after them.", "structure": {"cell": {"a": 3.966, "c": 7.046}, "sites": [["Ir", "4d", 0, 0.5, 0.25], ["V", "2a", 0, 0, 0], ["Ga", "2b", 0, 0, 0.5]], "relaxed_in": "r²SCAN", "starting_structure": "a calculated one from the Alexandria database"}, "values": {"curie_temperature_K": null, "mean_field_temperature_K": null, "curie_weiss_temperature_K": 19, "model_keeps_the_order": false, "magnon_bandwidth_meV": null, "mean_spins_with_what_they_induce_μB": {"V": 0.97}, "chief_couplings": [{"pair": "V–V", "distance_Å": 3.97, "neighbours": 4, "J_meV": 1.77}, {"pair": "V–V", "distance_Å": 5.61, "neighbours": 4, "J_meV": -0.4}, {"pair": "V–V", "distance_Å": 7.05, "neighbours": 2, "J_meV": -0.78}, {"pair": "V–V", "distance_Å": 7.93, "neighbours": 4, "J_meV": 0.27}, {"pair": "V–V", "distance_Å": 9.01, "neighbours": 8, "J_meV": 0.38}, {"pair": "V–V", "distance_Å": 10.61, "neighbours": 8, "J_meV": -0.41}, {"pair": "V–V", "distance_Å": 14.09, "neighbours": 2, "J_meV": -0.43}]}, "ground_state": {"method": "r²SCAN", "program": "dft", "energy_above_hull_meV_per_atom": 8, "magnetic_order": "ferromagnetic"}, "notes_on_the_results": {"notes": ["In this calculation it is a metal.", "All of one atom's couplings add up to: V +4.80 meV. The model fades them out between 12 and 24 Å, and each sum is of the faded ones, though the chief couplings are given whole.", "Cooled in UppASD, the model ends in another collinear order, 2.2 meV per spin below this order. That gain is 47.5% of the cooled state's energy. In that state the V–V pairs at 3.97 Å that are parallel in this order have a mean cosine of 0.00, and the V–V pairs at 10.61 Å that are parallel in this order have a mean cosine of −1.00.", "In a classical Monte Carlo (UppASD) the cooled state orders at 24 K, against 35 K in mean field. Since that state isn't the collinear order that was calculated, neither of its temperatures is given as a value. Couplings from small turns may not hold so far from the calculated order, so they suggest only that turning some spins would lower it. Moments this small change their size as they turn, which the model leaves out, so the temperatures may be wrong by a factor of two or more.", "The response is on a k-mesh of 1,183 points, with a smearing of 0.1 eV.", "A metal's distant couplings converge slowly. In our test on 142 metals of up to 16 atoms, by the force theorem, a k-mesh 1.5 times as fine, with the couplings faded out by 36 Å, changed the mean-field temperature by a median 1%. It changed those stiffnesses and magnon speeds that we would give as values by a median 3%, and one in ten by over 14%, and it reversed the order's stability against small turns in 9 of the metals.", "The remaining notes are on the crystal's structure and ground state.", "In its magnetic order, a distortion shifts atoms by up to 0.03 Å, which is averaged out in the structure that is given."]}, "run_times": {"this_property": ["r²SCAN single point (8 atoms, 128 k-points, spin-polarised, light settings): 13 s on 4 vCPUs (Intel Xeon).", "r²SCAN single point with exchange couplings (8 atoms, 1,183 k-points, spin-polarised): 15 min on 8 vCPUs (Intel Xeon).", "UppASD, classical Heisenberg Monte Carlo temperature scan with the model's ground state (1 spin and 251 couplings per cell, supercells of some thousands of spins): 5.0 min on 2 vCPUs (AMD EPYC).", "Together these used 2.2 vCPU-hours."]}}